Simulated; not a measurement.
{"material": "perovskite SrTiO₃ with 3 Ba for Sr in 4 formula units, in the lowest arrangement found, as a (001) film clamped to the lattice of LaNiO₃", "wanted": "its permittivity, soft modes and gap, as a capacitor's dielectric", "series": ["perovskite SrTiO₃ with n times 1 Ba for Sr, in the lowest arrangement found, as a (001) film clamped to the lattice of LaNiO₃: the share changes", "perovskite SrTiO₃ with 3 Ba for Sr in 4 formula units, in the lowest arrangement found, as a (001) film clamped to the lattice of an electrode: the electrode changes"], "method": "Plane-wave PAW DFT in VASP 6.6.1 (a patched build, r10), at 0 K and without spin, in a neutral periodic cell, SrBa₃Ti₄O₁₂. It has a cutoff of 600 eV, mostly the GW potentials, a correction for Pulay stress, and 16 k-points, moved a quarter of a step off Γ. The learned potential PET-MAD searched for distortions from 33 shaken starts, and PBEsol relaxed its lowest minimum. Each functional relaxed the atoms and the lattice itself, and went on downhill wherever a vibration at Γ was unstable, alone or with a strain, whose stiffness was taken from the learned potential. So only distortions with this cell's period were tried. The film is a bulk cell with no surfaces, which can stretch and shear out of its plane. Its strain is counted from the stress-free cell's lattice in the same functional, made cubic at its own volume, and is positive in tension. The electrode gives only its lattice, which is relaxed in that functional without spin. The misfit is between the two crystals' lattices, each averaged to its ideal phase's symmetry. Force constants are by central differences: along all 57 directions in PBEsol, and along the soft and polar ones (17 in r²SCAN+rVV10 and 13 in the LDA) in the others, with PBEsol's between the rest. Optical permittivities and Born charges are by perturbation theory, which VASP doesn't have for meta-GGAs. So each permittivity that is labelled r²SCAN+rVV10 has that functional's structure and forces, but PBEsol's optical part and Born charges on that structure. For fields of 1 MV/cm, the atoms are relaxed at fixed strain under the field's forces on their zero-field Born charges, with the symmetry that the field leaves. Gaps are on a finer mesh through Γ. A hybrid's is for the r²SCAN+rVV10 structure, as PBEsol's gap there plus the hybrid's change from it on a coarse mesh. The dielectric-dependent hybrid is PBE0 with its share of exact exchange set to 1 over PBEsol's mean optical permittivity there.", "definitions": "Permittivities are relative and at fixed strain, for one domain with classical ions at 0 K, and have no part from moving walls, hopping defects or carriers. a, b and c are the conventional axes of the ideal perovskite structure, as this cell deforms them. Where it shears them, values along a, b and c are along the three perpendicular directions that lie nearest to them. A mean is a third of the trace. A numerical range is for every force constant being 0.1 eV/Å² stiffer or softer, and a permittivity is given as over a value where a direction that carries a dipole is too flat to resolve. The permittivity between two fields is the change in electric displacement over the change in field, each applied to the relaxed cell. An axis's soft mode is the lowest transverse vibration that gives at least a tenth of the ions' permittivity along it, or else the one that gives most. Where several give about a tenth, a slight change in the forces can change which that is. Even with no strain, a film's plane can split equal vibrations, and so their share. A negative frequency is an imaginary one. A polar distortion is one that allows a polarisation which the ions on their ideal sites wouldn't, and may be only a dopant's off-centring. Shifts are from the nearest ideal sites, less the anions' mean shift. Their polarisation has no part from the electrons, and includes that of the atoms that move around a dopant or vacancy, which isn't ferroelectricity. Space groups hold within 0.012 Å, and coordinations are Hoppe's effective ones. A cell's framework is the bonds of the cations on Ti's sites, up to 1.3 times each one's mean length. The cell counts as its phase while it keeps most of the ideal framework's bonds, gains few others, and keeps roughly its shape, so it may be tilted, distorted, or rebuilt around a dopant.", "known_errors": ["Against measurements, where the first method is judged by marks that were set beforehand. In these checks alone, a cell with any polar distortion counts as having a 1/ε of 0, since none of the measured crystals is ferroelectric.", "1/ε of titanates and KTaO₃ at room temperature, in r²SCAN+rVV10, PBEsol and the LDA: 5 values are off by a mean 46%, 61% and 32%, or with signs −43%, −61% and −12% (mark 20%). That misses. Scored again afterwards, with each polar cell's own permittivity: 5 values are off by a mean 36%, 42% and 32%, or with signs −33%, −41% and −12%.", "1/ε of rutile, titanates and BaZrO₃ under 50 K, in r²SCAN+rVV10, PBEsol and the LDA: 6 values are off by a mean 32%, 49% and 31%, or with signs −27%, −49% and −2.7% (mark 20%). That misses.", "1/ε between undoped oxides or their axes, in r²SCAN+rVV10, PBEsol and the LDA: 20 changes are off by 23%, 24% and 26% of their mean size (mark 50%); the sign is right in 20, 20 and 20 of 20 (mark 80%). That passes. Scored again afterwards, with each polar cell's own permittivity: 20 changes are off by 24%, 26% and 26% of their mean size; the sign is right in 20, 19 and 20 of 20.", "1/ε with doping or alloying, in rutile, perovskites and MgO, where Al in rutile has only a sign, in r²SCAN+rVV10, PBEsol and the LDA: 7 changes are off by 132%, 122% and 136% of their mean size (mark 50%); the sign is right in 8, 5 and 7 of 10 (mark 80%). That misses. Scored again afterwards, with each polar cell's own permittivity: 7 changes are off by 62%, 72% and 63% of their mean size; the sign is right in 8, 6 and 7 of 10.", "Whether a crystal, alloy or strained film is ferroelectric when cold, in r²SCAN+rVV10, PBEsol and the LDA: it's right in 17, 15 and 17 of 19 (mark 80%). That passes.", "Anatase's soft mode under strain, with no measurement on strained rutile, in r²SCAN+rVV10, PBEsol and the LDA: 3 changes are off by 113%, 121% and 62% of their mean size (mark 50%); the sign is right in 3, 3 and 3 of 3 (mark 100%). That misses.", "SrTiO₃'s permittivity between ±1 MV/cm at room temperature, from a fit that is probably extrapolated, and which of two directions in rutile a field lowers more, in r²SCAN+rVV10, PBEsol and the LDA: 1 value is off by 39%, 54% and 17%, or with signs 39%, 54% and 17% (mark 30%); the sign is right in 1, 1 and 1 of 1 (mark 100%). That misses.", "Undoped oxides' soft modes at room temperature, in r²SCAN+rVV10, PBEsol and the LDA: 11 values are off by a mean 17%, 27% and 15%, or with signs −14%, −27% and −9% (mark 15%). That misses.", "Lattice constants from rutile to RuO₂, IrO₂ and SnO₂, in r²SCAN+rVV10, PBEsol and the LDA: 6 changes are off by 10%, 17% and 16% of their mean size (mark 20%); the sign is right in 6, 6 and 6 of 6 (mark 100%). That passes.", "Undoped oxides' lattice constants at room temperature, in r²SCAN+rVV10, PBEsol and the LDA: 12 values are off by a mean 0.2%, 0.3% and 1.2%, or with signs −0.2%, −0.3% and −1.2% (mark 0.5%). That passes.", "Undoped oxides' optical permittivity, which for the first method is PBEsol's on its structure, in r²SCAN+rVV10, PBEsol and the LDA: 7 values are off by a mean 15%, 16% and 15%, or with signs 15%, 16% and 15% (mark 10%). That misses.", "Undoped oxides' gaps, mostly optical ones, in HSE06, the dielectric-dependent hybrid, r²SCAN+rVV10, PBEsol and the LDA: 18 values are off by a mean 8%, 6%, 29%, 42% and 40%, or with signs −2.6%, 3.0%, −29%, −42% and −40% (mark 10%); 11 changes are off by 38%, 20%, 38%, 48% and 43% of their mean size (mark 50%); the sign is right in 10, 11, 10, 9 and 10 of 11 (mark 80%). That passes.", "Undoped SrTiO₃ is slightly ferroelectric here in r²SCAN+rVV10 and PBEsol, but not in the LDA, so a change that undoes this can raise its permittivity. The real crystal isn't polar even when cold, because of its ions' quantum motion, which is left out here.", "A ferroelectric cell's permittivity is that of one frozen domain. So a dopant or strain that makes it more polar can lower it here, and yet raise it at room temperature, by bringing the Curie point nearer. No such permittivity has a check against measurements.", "A finer k-mesh moved a soft mode's force constant by up to 0.1 eV/Å² in rutile, anatase and SrTiO₃, which is about 3% of a permittivity of 100, and 30% of one of 1,000. Equivalent axes can differ by as much. Four cases were repeated whole on finer meshes, which moved their gaps by under 1%.", "In the first 63 repeats in Quantum ESPRESSO, with other potentials, PBEsol's 1/ε differed by a median 3%. Soft crystals differed more: KTaO₃'s permittivity was about 330 here and 2,500 there, and BaO's 109 and 75.", "A doped cell is one arrangement, and not an average over them. So the arrangement, and the cell's shape, can decide the sign of a change, and of a trend with the share.", "The learned potential slightly favours polar forms. Of the first 135 cells that were searched again from another seed, two ended lower, by 1 and 4 meV per formula unit. "], "doubts": ["Some of these results are doubtful; see the notes after them."], "static_permittivity_normal_to_the_film": {"r²SCAN+rVV10": 17.7, "PBEsol": 18.4, "LDA": 19.1}, "static_permittivity_along_a_b_c": {"r²SCAN+rVV10": [45.2, 45.2, 17.7], "PBEsol": [46.2, 46.2, 18.4], "LDA": [42.7, 42.7, 19.1]}, "mean_static_permittivity": {"r²SCAN+rVV10": 36.0, "PBEsol": 37.0, "LDA": 34.8}, "optical_permittivity_along_a_b_c": {"PBEsol on the r²SCAN+rVV10 structure": [5.98, 5.98, 4.99], "PBEsol": [5.94, 5.94, 4.98], "LDA": [6.09, 6.09, 5.12]}, "normal to the film": {"static_permittivity's_numerical_range": {"r²SCAN+rVV10": [17.5, 17.9], "PBEsol": [18.2, 18.6], "LDA": [18.9, 19.3]}, "permittivity_between_fields_of_±1_MV_per_cm": {"r²SCAN+rVV10": 17.6, "PBEsol": 18.3, "LDA": 18.9}, "polarisation_gained_in_each_field_uC_per_cm2": {"r²SCAN+rVV10": [1.48, 1.46], "PBEsol": [1.54, 1.51], "LDA": [1.6, 1.58]}, "energy_stored_in_each_field_J_per_cm3": {"r²SCAN+rVV10": [0.74, 0.72], "PBEsol": [0.77, 0.74], "LDA": [0.78, 0.79]}}, "soft_mode_along_a_b_c_per_cm": {"r²SCAN+rVV10": [227, 227, 170], "PBEsol": [179, 179, 160], "LDA": [188, 188, 172]}, "its_share_of_the_ions'_permittivity": {"r²SCAN+rVV10": [0.7, 0.7, 0.54], "PBEsol": [0.1, 0.1, 0.58], "LDA": [0.12, 0.12, 0.53]}, "the_cell's_lowest_and_highest_optical_vibration_per_cm": {"PBEsol": [97, 836]}, "gap_eV": {"r²SCAN+rVV10": 2.33, "PBEsol": 1.92, "LDA": 1.91, "HSE06": 3.49, "dielectric-dependent hybrid": 3.56}, "dielectric-dependent_hybrid's_share_of_exact_exchange": 0.177, "space_group": {"r²SCAN+rVV10": "P4mm, with a polar distortion", "PBEsol": "P4mm, with a polar distortion", "LDA": "P4mm, with a polar distortion"}, "a_b_c_A": {"r²SCAN+rVV10": [3.806, 3.806, 4.315], "PBEsol": [3.796, 3.796, 4.325], "LDA": [3.759, 3.759, 4.228]}, "angles_deg": {"r²SCAN+rVV10": [90.0, 90.0, 90.0], "PBEsol": [90.0, 90.0, 90.0], "LDA": [90.0, 90.0, 90.0]}, "volume_per_formula_unit_A3": {"r²SCAN+rVV10": 62.5, "PBEsol": 62.31, "LDA": 59.73}, "mean_polar_shift_of_Ti_along_a_b_c_A": {"r²SCAN+rVV10": [0.0, 0.0, -0.301], "PBEsol": [0.0, 0.0, -0.316], "LDA": [0.0, 0.0, -0.28]}, "polarisation_of_the_ions'_shifts_by_formal_charges_uC_per_cm2": {"r²SCAN+rVV10": 43.5, "PBEsol": 46.9, "LDA": 42.5}, "mean_angle_at_the_anions_that_join_octahedra_deg": {"r²SCAN+rVV10": 169.0, "PBEsol": 168.3, "LDA": 169.3}, "as_a_film": {"normal_along_a_b_c": [0.0, 0.0, 1.0], "electrode's_a_A": {"r²SCAN+rVV10": [3.806], "PBEsol": [3.796], "LDA": [3.759]}, "strain_of_a_that_sets_the_plane_percent": {"r²SCAN+rVV10": [-4.33], "PBEsol": [-4.29], "LDA": [-4.23]}, "mean_stress_in_the_plane_GPa": {"r²SCAN+rVV10": -10.8, "PBEsol": -9.7, "LDA": -12.9}, "energy_over_the_stress-free_cell_meV_per_formula_unit": {"r²SCAN+rVV10": 177.3, "PBEsol": 165.7, "LDA": 212.8}}, "what_explains_them_in_r²SCAN+rVV10": {"by_element": {"Ba": {"mean_bond_A": 2.783, "shortest_bond_A": 2.7, "coordination": 11.0, "largest_shift_A": 0.23, "mean_PBEsol_born_charge_along_a_b_c_e": [2.76, 2.76, 2.95]}, "Sr": {"mean_bond_A": 2.715, "shortest_bond_A": 2.62, "coordination": 10.2, "largest_shift_A": 0.32, "mean_PBEsol_born_charge_along_a_b_c_e": [2.55, 2.55, 2.75]}, "Ti": {"mean_bond_A": 1.894, "shortest_bond_A": 1.799, "coordination": 4.9, "largest_shift_A": 0.35, "mean_PBEsol_born_charge_along_a_b_c_e": [6.81, 6.81, 4.4]}, "O": {"largest_shift_A": 0.09, "mean_PBEsol_born_charge_along_a_b_c_e": [-3.17, -3.17, -2.43]}}, "framework's_bonds": {"ideal": 24, "lost": 2, "new": 0}, "valence_edge": {"over_the_mean_potential_at_the_oxygen_cores_eV": 122.56, "elements'_shares": {"O": 0.99}}, "conduction_edge": {"over_the_mean_potential_at_the_oxygen_cores_eV": 124.89, "elements'_shares": {"Ti": 0.96}}}, "changes": {"from": "perovskite SrTiO₃ with 3 Ba for Sr in 4 formula units, in the lowest arrangement found, as a (001) film at 0% biaxial strain", "1000 over the static permittivity normal to the film": {"r²SCAN+rVV10": 42.4, "PBEsol": 41.7, "LDA": 46.1, "methods_agree_on_the_sign": "yes"}, "1000 over the mean static permittivity": {"r²SCAN+rVV10": 13.5, "PBEsol": 14.4, "LDA": 21.9, "methods_agree_on_the_sign": "yes"}, "the permittivity between fields of ±1 MV/cm normal to the film": {"r²SCAN+rVV10": -259.4, "PBEsol": -261.7, "LDA": -231.1, "methods_agree_on_the_sign": "yes"}, "the gap, in eV": {"r²SCAN+rVV10": -0.3, "PBEsol": -0.3, "LDA": -0.12, "HSE06": -0.25, "dielectric-dependent hybrid": -0.17, "methods_agree_on_the_sign": "yes"}}, "r²SCAN+rVV10_structure": {"cell_A": [[3.806, 3.806, 0.0], [3.806, -3.806, 0.0], [0.0, 0.0, -8.63]], "fractional_positions": {"Ba": "0.0000 0.0000 0.5137; 0.5000 0.5000 0.5137; 0.5000 0.5000 0.0113", "Sr": "0.0000 0.0000 0.0248", "Ti": "0.0000 0.5000 0.7777; 0.0000 0.5000 0.2667; 0.5000 0.0000 0.7777; 0.5000 0.0000 0.2667", "O": "0.0000 0.5000 0.4765; 0.0000 0.5000 0.9861; 0.2497 0.2497 0.7451; 0.5000 0.0000 0.4765; 0.2477 0.2477 0.2355; 0.5000 0.0000 0.9861; 0.2497 0.7503 0.7451; 0.2477 0.7523 0.2355; 0.7503 0.2497 0.7451; 0.7503 0.7503 0.7451; 0.7523 0.2477 0.2355; 0.7523 0.7523 0.2355"}}, "notes_on_the_results": {"doubts": ["The dopants have one of several orientations to the film, the same at every strain. In the stress-free cell, PBEsol's permittivity is 88.6 normal to this plane, and 73.4 to 88.6 over the planes that are equivalent without dopants or distortions.", "In r²SCAN+rVV10, PBEsol and the LDA the cell is polar, so its permittivity may be a frozen ferroelectric's, and far from that at room temperature."]}, "run_times": ["a search with the learned potential PET-MAD, 3 runs (20 atoms): 94 to 127 s each on 16 vCPUs (AMD EPYC).", "PBEsol relaxation in VASP, 7 runs (20 atoms): 146 to 2,521 s each on 16 vCPUs (AMD EPYC, Intel Xeon).", "PBEsol forces on displaced atoms in VASP, 6 runs (20 atoms): 571 to 1,445 s each on 16 vCPUs (AMD EPYC, Intel Xeon).", "r²SCAN+rVV10 relaxation in VASP, 5 runs (20 atoms): 858 to 6,905 s each on 16 vCPUs (AMD EPYC, Intel Xeon).", "PBEsol permittivity and Born charges by perturbation theory in VASP, 3 runs (20 atoms): 697 to 1,709 s each on 16 vCPUs (AMD EPYC).", "r²SCAN+rVV10 forces on displaced atoms in VASP, 9 runs (20 atoms): 607 to 1,180 s each on 16 vCPUs (AMD EPYC, Intel Xeon).", "r²SCAN+rVV10 relaxation under constant forces in VASP, 2 runs (20 atoms): 574 to 904 s each on 16 vCPUs (AMD EPYC, Intel Xeon).", "r²SCAN+rVV10 levels on a fine mesh in VASP (20 atoms): 269 s on 16 vCPUs (Intel Xeon).", "PBEsol relaxation under constant forces in VASP, 2 runs (20 atoms): 168 to 276 s each on 16 vCPUs (AMD EPYC).", "PBEsol levels on a fine mesh in VASP, 3 runs (20 atoms): 119 to 234 s each on 16 vCPUs (AMD EPYC, Intel Xeon).", "LDA relaxation in VASP, 3 runs (20 atoms): 325 to 3,350 s each on 16 vCPUs (AMD EPYC).", "LDA forces on displaced atoms in VASP, 4 runs (20 atoms): 159 to 752 s each on 16 vCPUs (AMD EPYC).", "LDA permittivity and Born charges by perturbation theory in VASP (20 atoms): 1,030 s on 16 vCPUs (AMD EPYC).", "LDA relaxation under constant forces in VASP, 2 runs (20 atoms): 144 to 232 s each on 16 vCPUs (AMD EPYC).", "LDA levels on a fine mesh in VASP (20 atoms): 272 s on 16 vCPUs (AMD EPYC).", "HSE06 single point in VASP, 2 runs (20 atoms): 292 to 308 s each on 32 vCPUs (AMD EPYC, Intel Xeon).", "dielectric-dependent hybrid single point in VASP (20 atoms): 391 s on 32 vCPUs (AMD EPYC)."]}